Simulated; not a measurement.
{"formula": "Ca3PdZn8", "space_group": "R-3m", "property": "optical response and colour of a metal", "method": {"name": "r²SCAN", "program": "dft", "known_error": "In our tests on 21 metals, its reflectance near 633 nm missed the measured one by 4 percentage points in the median, but by 19 to 28 in copper, TiN and AuAl₂, and in an earlier test by 38 in VN."}, "notes": ["The spectrum is that of independent particles, without local fields or spin–orbit coupling. The free electrons' damping isn't calculated, but taken as 0.1 eV. The transitions between bands are smeared by 0.1 eV, and their lifetimes, which would smooth peaks and dips, are left out.", "A reflectance is a flat surface's at normal incidence, and the colour is that of its mirror reflection in daylight. They and ε are means over polarisations. The film is free-standing and has that mean ε, and the sunlight is AM1.5G. The sphere is far smaller than the wavelength, and a value for a range is a mean over photon energy. The dip is the lowest clear local minimum from 390 to 750 nm, and its place is only rough.", "The lowest plasmon is taken as the first energy at which ε₁ rises through zero with an ε₂ under 2, or under 5 if that zero is sharp. The strongest peak of energy loss can lie far higher. Over 8 eV ε₁ often grazes zero, so the plasmon can be many eV wide, and another zero could have counted. Its energy hasn't been tested against measurement."], "structure": {"cell": {"a": 5.386, "c": 25.965}, "sites": [["Ca", "3a", 0, 0, 0], ["Ca", "6c", 0, 0, 0.1439], ["Pd", "3b", 0, 0, 0.5], ["Zn", "6c", 0, 0, 0.3328], ["Zn", "18h", 0.166, 0.834, 0.415]], "relaxed_in": "r²SCAN", "starting_structure": "a guess, made by putting other elements into another crystal's structure, and relaxing or resizing it with learned potentials"}, "values": {"unscreened_plasma_energy_of_free_electrons_eV": 4.49, "least_unscreened_plasma_energy_over_polarisations_eV": 4.06, "polarisation_of_plasmon_and_onset": "across c", "lowest_plasmon_eV": 11.59, "interband_onset_eV": null, "reflectance_percent": {"450 nm": 66, "550 nm": 75, "633 nm": 74, "650 nm": 73}, "permittivity_at_633_nm": {"ε1": -17, "ε2": 18}, "dip_in_reflectance": {"wavelength_nm": 750, "reflectance_percent": 68}, "interband_ε2": {"0.5 eV": 138, "0.75 eV": 65, "1 eV": 37, "1.25 eV": 24, "1.5 eV": 20, "2 eV": 17, "3 eV": 6.0, "5 eV": 5.6}, "plasmonic_quality_−ε1/ε2_at_633_nm": 0.94, "colour_CIELAB": {"L*": 89, "a*": -3, "b*": 7, "C*": 8}, "sunlight_absorbed_by_an_opaque_piece_percent": 26, "daylight_through_a_10_nm_film_percent": 28, "width_of_hyperbolic_range_eV": 0.0, "absorption_of_a_small_sphere_in_water_um2_per_um3": {"400 to 700 nm": 23, "700 to 1350 nm": 4.0}, "mean_interband_ε2_from_800_to_2500_nm": 48}, "ground_state": {"method": "r²SCAN", "program": "dft", "energy_above_hull_meV_per_atom": 3, "magnetic_order": "none"}, "notes_on_the_results": {"notes": ["The free electrons' plasma energy is 4.49 eV (4.7 across c and 4.1 along c). The plasmon is given for light polarised across c, where the crystal conducts best. With the transitions between bands, the lowest plasmon lies at 11.59 eV, where that polarisation's ε₁ rises through zero and ε₂, with the free electrons' part, is 0.76.", "For light polarised across c, the ε₂ of the transitions between bands is already over 1 at 0.3 eV, the lowest energy that is looked at, so no onset is given. A clear window, in which it stays under 1 just above the plasmon, is looked for only where the plasmon lies under 5 eV.", "At 633 nm, depending on the polarisation, it reflects 75% across c and 71% along c, a contrast of 3 points by the unrounded values.", "The absorption of a small sphere of it in water has no strong, clear peak between 0.5 and 5 eV, but rises to 94 μm² per μm³ by 5 eV. The sphere's plasmon needs ε₁ near −3.5 and a small ε₂."]}, "run_times": {"this_property": ["r²SCAN single point with independent-particle optics (12 atoms, 256 k-points, 159 bands, k·p interpolation between the k-points): 98 s on 4 vCPUs (AMD EPYC)."]}}